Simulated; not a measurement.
{"formula": "NbW4Mo3", "space_group": "Pmmm", "property": "orbital make-up of the electronic states", "method": {"name": "r²SCAN, with Löwdin's projections of the states", "program": "our DFT code", "known_error": "In our tests on 61 crystals, our DFT code and VASP agreed within 0.05 eV on a centre and 1 point on a share nine times in ten, but another choice of orbitals often changes a share by 10 to 60% of itself, and typically moves a centre by 0.1 eV, or by 0.3 for an early metal's d and 0.7 for a metal's p."}, "notes": ["Our DFT code projects the states on free atoms' orbitals, made orthogonal by Löwdin's method, and our own script averages over energy, so counts and shares are approximate.", "A shell's centre is the mean energy of the middle 80% of its filled states, over all its element's atoms, and its marks are the means around their 10% and 90% points. Its count includes its share of the bonds, so a formally empty shell has one too.", "Energies are from the Fermi level, and states are counted down to −17 eV. A shell may have gaps between its marks, so its centre is a mean and needn't be a level. Weight in a distant band can pull a mark far out, and the centre too.", "Densities of states are of both spins, and are converged to about 5%, except beside narrow peaks and in dips. Those at the Fermi level are averaged over about 0.1 eV, so beside a steep edge they take in its tail.", "The rest of the states lies in shells that aren't named, such as most elements' outer s, or in no orbital, as between the atoms. Most metals' empty p shells aren't projected on, so their neighbours' counts and shares take in part of that weight.", "These states are calculated without spin–orbit coupling, which would split W 5d."], "structure": {"cell": {"a": 3.176, "b": 4.489, "c": 8.993}, "sites": [["Nb", "1a", 0, 0, 0], ["W", "1f", 0.5, 0.5, 0], ["W", "1h", 0.5, 0.5, 0.5], ["W", "2s", 0.5, 0, 0.2548], ["Mo", "1c", 0, 0, 0.5], ["Mo", "2r", 0, 0.5, 0.2522]], "relaxed_in": "r²SCAN", "starting_structure": "a calculated one from the Alexandria database"}, "values": {"filled_shells": {"Nb 4d": {"electrons_per_atom": 4.3, "centre_eV": -2.65, "lower_mark_eV": -4.8, "upper_mark_eV": -0.9}, "W 5d": {"electrons_per_atom": 4.8, "centre_eV": -2.85, "lower_mark_eV": -4.8, "upper_mark_eV": -1.1}, "Mo 4d": {"electrons_per_atom": 5.2, "centre_eV": -2.96, "lower_mark_eV": -5.0, "upper_mark_eV": -1.2}}, "states_at_the_fermi_level_per_eV_per_atom": 0.42, "mean_states_per_eV_per_atom_in_ranges_from_the_fermi_level": {"−1.5 to 0 eV": 0.67, "−0.3 to 0 eV": 0.4, "0 to 0.3 eV": 0.48, "0 to 1.5 eV": 0.69}, "shares_at_the_fermi_level_percent": {"W 5d": 39, "Mo 4d": 34, "Nb 4d": 11, "the rest": 17}, "states_at_the_fermi_level_per_eV_per_atom_of_its_element": {"Nb 4d": 0.35, "W 5d": 0.32, "Mo 4d": 0.38}}, "ground_state": {"method": "r²SCAN", "program": "our DFT code", "energy_above_hull_meV_per_atom": 28, "magnetic_order": "none"}, "notes_on_the_results": {"notes": ["Within 1.5 eV of the Fermi level the density of states, per eV and atom and averaged over about 0.1 eV, is highest (1.44) at the lower end of that range. Within 1.5 eV of the Fermi level it is lowest (0.37) at −0.30 eV."]}, "run_times": {"this_property": ["Our DFT code, r²SCAN single point with density of states (8 atoms, 352 k-points, 2,520-point k-mesh for the density of states): 25 s on 16 vCPUs (AMD EPYC)."]}}